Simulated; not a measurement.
{"formula": "C17H13NO", "space_group": "P-1", "property": "orbital make-up of the electronic states", "method": {"name": "r²SCAN+rVV10, with Löwdin's projections of the states", "program": "our DFT code", "known_error": "In our tests on 61 crystals, our DFT code and VASP agreed within 0.05 eV on a centre and 1 point on a share nine times in ten, but another choice of orbitals often changes a share by 10 to 60% of itself, and typically moves a centre by 0.1 eV, or by 0.3 for an early metal's d and 0.7 for a metal's p."}, "notes": ["Our DFT code projects the states on free atoms' orbitals, made orthogonal by Löwdin's method, and our own script averages over energy, so counts and shares are approximate.", "A shell's centre is the mean energy of the middle 80% of its filled states, over all its element's atoms, and its marks are the means around their 10% and 90% points. Its count includes its share of the bonds, so a formally empty shell has one too.", "Energies are from the valence-band top, and states are counted down to −12 eV. A shell may have gaps between its marks, so its centre is a mean and needn't be a level. Weight in a distant band can pull a mark far out, and the centre too.", "The shares of the highest filled and the lowest empty state are means over any states that are degenerate with them. Those within 0.3 eV can differ, since a flatter band nearby can outweigh that state.", "The rest of the states lies in shells that aren't named, such as most elements' outer s, or in no orbital, as between the atoms.", "The remaining notes are on the crystal's structure and ground state.", "In a crystal of molecules, the gap in r²SCAN+rVV10 was typically 35 to 45% narrower than by G₀W₀ in our tests."], "caution": "Some of these results are doubtful; see the notes after them.", "structure": {"cell": {"a": 6.096, "b": 10.19, "c": 10.362, "alpha": 80.31, "beta": 71.67, "gamma": 75.72}, "sites": [["C", "2i", -0.0174, 0.0392, 0.1624], ["C", "2i", 0.08, 0.1893, 0.814], ["C", "2i", 0.0867, 0.6816, 0.5434], ["C", "2i", 0.1237, 0.8082, 0.4768], ["C", "2i", 0.1693, 0.0504, 0.8093], ["C", "2i", 0.1634, 0.7597, 0.1561], ["C", "2i", 0.225, 0.9887, 0.1299], ["C", "2i", 0.2352, 0.3968, 0.1033], ["C", "2i", 0.2218, 0.6107, 0.6286], ["C", "2i", 0.2565, 0.6121, 0.1629], ["C", "2i", 0.3161, 0.8497, 0.128], ["C", "2i", 0.3019, 0.8613, 0.4927], ["C", "2i", 0.3888, 0.3317, 0.1843], ["C", "2i", 0.4072, 0.5484, 0.2394], ["C", "2i", 0.3948, 0.6659, 0.6498], ["C", "2i", 0.4366, 0.7909, 0.578], ["C", "2i", 0.4686, 0.4047, 0.2547], ["H", "2i", 0.0485, 0.3619, 0.4708], ["H", "2i", 0.0841, 0.852, 0.8371], ["H", "2i", 0.0178, 0.8641, 0.4108], ["H", "2i", 0.0583, 0.5859, 0.0417], ["H", "2i", 0.199, 0.2588, 0.7921], ["H", "2i", 0.1884, 0.5135, 0.6821], ["H", "2i", 0.3588, 0.0126, 0.7841], ["H", "2i", 0.3424, 0.0595, 0.1033], ["H", "2i", 0.3353, 0.9581, 0.4381], ["H", "2i", 0.4349, 0.2217, 0.1915], ["H", "2i", 0.4228, 0.1682, 0.4111], ["H", "2i", 0.4587, 0.6088, 0.2968], ["H", "2i", 0.5053, 0.8097, 0.1013], ["O", "2i", 0.1507, 0.3361, 0.0408], ["N", "2i", 0.1755, 0.5371, 0.0982]], "relaxed_in": "r²SCAN+rVV10", "starting_structure": "a measured one from the Crystallography Open Database"}, "values": {"filled_shells": {"C 2p": {"electrons_per_atom": 2.8, "centre_eV": -4.93, "lower_mark_eV": -9.7, "upper_mark_eV": -1.1}, "H 1s": {"electrons_per_atom": 0.7, "centre_eV": -6.07, "lower_mark_eV": -10.1, "upper_mark_eV": -3.2}, "O 2p": {"electrons_per_atom": 4.7, "centre_eV": -3.01, "lower_mark_eV": -6.6, "upper_mark_eV": -0.5}, "N 2p": {"electrons_per_atom": 3.7, "centre_eV": -6.38, "lower_mark_eV": -11.0, "upper_mark_eV": -1.4}}, "shares_within_0.3_eV_of_the_valence_band_top_percent": {"C 2p": 70, "O 2p": 23, "N 2p": 5, "the rest": 1}, "shares_within_0.3_eV_of_the_conduction_band_bottom_percent": {"C 2p": 82, "N 2p": 12, "O 2p": 2, "the rest": 5}, "shares_of_the_highest_filled_state_percent": {"C 2p": 65, "O 2p": 27, "N 2p": 6, "the rest": 1}, "shares_of_the_lowest_empty_state_percent": {"C 2p": 80, "N 2p": 13, "O 2p": 2, "the rest": 5}}, "ground_state": {"method": "r²SCAN+rVV10", "program": "our DFT code", "energy_above_hull_meV_per_atom": 162, "magnetic_order": "none"}, "notes_on_the_results": {"notes": ["What a shell has below the lowest energy that is counted, as in the 2s bands of N, O and F, is left out, so its count can be short. That limit may run through a band here, so the marks and centres of H 1s and N 2p may depend on it.", "The remaining notes are on the crystal's structure and ground state.", "Its volume ends 8% smaller than in the measured structure from which it began. The calculation leaves out thermal and zero-point expansion."]}, "run_times": {"this_property": ["Our DFT code, r²SCAN+rVV10 single point with density of states (64 atoms, 45 k-points, 360-point k-mesh for the density of states): 4.0 min on 16 vCPUs (Intel Xeon)."]}}